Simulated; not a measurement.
{"formula": "TaON", "space_group": "C2/m", "property": "point defect", "of": {"defect": "S on N's site", "site": ["N", "4i", 0.0543, 0, 0.863]}, "method": {"name": "HSE06 supercell at one k-point, with the atoms held where r²SCAN left them after a search in PBEsol, and corrected for its size", "program": "VASP 6.6.1, with our DFT code for the band gap and the permittivities, and pydefect 0.10.1 for the correction", "known_error": "Twenty donors' levels were 0.13 eV from measured ones on average, but the eight deeper than 0.1 eV were 0.3 off and the worst 1.2."}, "notes": ["Charges from +1 to −1 were calculated, in a supercell of 72 atoms whose images lie 9.7 Å apart. There, at one mean-value k-point, away from Γ, VASP relaxed nine defect structures with PBEsol, and then, with r²SCAN, the best at each charge that the defect held. A relaxation stops, often at its first step in the second functional, once it is predicted to gain under 4 meV more in the first or 8 meV in the second, and that gain is counted. One that runs out of steps may have up to 50 meV left. The size correction (after Kumagai and Oba) uses a static permittivity of 31 to 41 by axis. Of two sites it is on the one that is lowest at a charge of +1, by 0.50 eV in PBEsol. Its other charges were started only there, and on another site its levels may differ.", "Only the nearest neighbours are listed, so longer bonds may be left out.", "In such a compound of Ta, HSE06's gap may be too wide as well as too narrow, and the levels' depths err with it.", "The remaining notes are on the crystal's structure and ground state.", "A real form can lie above another if it is made at high pressure or temperature. DFT can also misrank two forms, as r²SCAN puts rutile above anatase, and hcp Co above bcc.", "The gap in r²SCAN is typically 20 to 30% too narrow, by our tests."], "caution": "Some of these results are doubtful; see the notes after them.", "values": {"host_band_gap_eV": 3.38, "stable_charges": [1, 0], "further_charges_may_be_stable": true, "transition_levels": [{"charges": "+1/0", "above_valence_band_eV": null, "below_conduction_band_eV": null}]}, "structure": {"cell": {"a": 13.063, "b": 3.857, "c": 6.722, "beta": 107.68}, "sites": [["Ta", "4i", 0.1023, 0, 0.2078], ["Ta", "4i", 0.1885, 0, 0.8049], ["O", "4i", 0.1403, 0, 0.5065], ["O", "4i", 0.3649, 0, 0.7892], ["N", "4i", 0.0543, 0, 0.863], ["N", "4i", 0.2586, 0, 0.1476]], "relaxed_in": "r²SCAN", "starting_structure": "a measured one from the Crystallography Open Database"}, "ground_state": {"method": "r²SCAN", "program": "our DFT code", "energy_above_hull_meV_per_atom": 42, "magnetic_order": "none"}, "notes_on_the_results": {"notes": ["VASP then ran HSE06 on two of the defect's structures and on the perfect cell, with the atoms held. Those are the states that were stable in r²SCAN or might become so, and the hybrid hasn't tested any other charge. The valence-band top is the perfect cell's highest level, moved by r²SCAN's step from its k-point to the true top, and the gap of 3.4 eV is HSE06's by our DFT code. These values leave out spin–orbit coupling, which hardly changes the ground state's gap.", "A carrier is widely spread in the hybrid. In so small a cell its exchange with itself and the size correction then make its level too deep, so that isn't settled.", "As the Fermi level rises through the gap, the defect's charge goes from +1 to 0. (+1/0) isn't settled, and came out 3.23 eV above the valence-band top and 0.14 eV below the conduction-band bottom. No negative state was found to be stable in the gap.", "Counting from the valence-band top, the study from r²SCAN's energies, in the same gap, has (+1/0) shallow, about 0.014 eV from the conduction-band bottom by a hydrogen-like model.", "At a charge of +1, it has 3 Ta at 2.28 to 2.56 Å, where N had 3 Ta at 1.91 to 2.21 Å, and lies 0.3 Å off the site. At a charge of 0, with one unpaired electron and 46% of the atoms' spin on seven Ta, it has 3 Ta at 2.28 to 2.55 Å, where N had 3 Ta at 1.91 to 2.21 Å, and lies 0.3 Å off the site.", "At a charge of 0 a carrier has a wide orbital, which in so small a cell gains up to 0.14 eV too much by exchange with itself, so it may be bound that much less.", "At a charge of −1 the extra electrons spread widely from each of the search's usual starting structures that settled in PBEsol, whose conduction band lies too low. So four distorted starting structures were relaxed again at a k-point where that band lies 0.36 eV higher. None gave a settled structure with those electrons localised in the gap. A DX centre isn't ruled out.", "The remaining notes are on the crystal's structure and ground state.", "The crystal lies 42 meV per atom above another structure of this formula, a measured one (COD 1525454) in space group P2_1/c."]}, "run_times": {"this_property": ["Our DFT code, r²SCAN single point (12 atoms, 72 k-points): 8 s on 4 vCPUs (AMD EPYC).", "Our DFT code, HSE06 single point with band energies (12 atoms, 72 k-points, bands at 7 k-points): 78 s on 16 vCPUs (AMD EPYC).", "Our DFT code, r²SCAN single point with band energies (12 atoms, 135 k-points, bands at 4 k-points): 10 s on 4 vCPUs (AMD EPYC).", "Our DFT code, r²SCAN DFPT Γ-point phonons, permittivity and Born charges with their ground state (12 atoms, 96 k-points, further k-points of its own for the field's response): 35 s on 16 vCPUs (AMD EPYC).", "pydefect, finite-size charge corrections, 13 runs: 2 to 3 s each on 4 vCPUs, summing to 34 s.", "Its runs, timed or not, include those on the perfect crystal, and the semilocal search for the defect's structures."]}}